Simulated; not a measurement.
{"material": "amorphous SiO₂/largely crystalline HfO₂ with an oxide layer of 75% Mg and 25% Ga", "family": "dipole layers between amorphous silica and largely crystalline hafnia", "design": {"dopant": "Ga", "codopant": "Mg", "share": 75}, "added_cations_1e14_per_cm2": {"Ga": 1.81, "Mg": 5.44}, "method": "Learned potentials made this structure. NEP89 quenched the two films, and PET-MAD relaxed them, and then, with every mass set to 25 u, melted the middle of the stack at 5000 K, held it at 3200 K for 4.5 ps, cooled it to 1400 K in 9 ps and then to 100 K, and relaxed it. r²SCAN at 500 eV (PAW, Γ point, dipole correction) then relaxed it for up to 12 steps, towards 0.12 eV/Å. Atoms tagged 0 stayed where the potentials put them, and those tagged 2 moved as one body. The undoped stacks' and crystalline oxides' values were calculated beforehand in the DFT code, with the same PAW files. A threshold shift is the vacuum step of a blank, which is the same stack with a layer of HfO₂, less this stack's.", "check_against_measurements": "This method missed its check: for six elements, differences between mean shifts were 0.32 V off, where 0.25 was allowed and predicting no change gives 0.44. That supports a large change's direction, and not its size. The other quantities are unchecked. No measured shift was compared for Ga.", "limits": "There is no silicon channel, gate metal or fixed charge, and the layer was put at the interface by hand. The potentials have no explicit long-range electrostatics. PET-MAD's energies favour large dipoles more than r²SCAN's do, so it probably exaggerates differences between layers. The slab's free faces can set its gap. The melt's height is fixed by an assumed volume for each oxide, which the added thickness mostly repeats.", "note": "This is one small glass. Its step scatters from glass to glass by 0.6 to 1.2 V, depending on the layer, so only the mean of many is a prediction. A state's shares are as the DFT code divides it among the atoms, and another division would give other shares.", "zero_of_the_shifts": "The blank only adds HfO₂ to HfO₂, which should shift nothing, yet its vacuum step lies 0.26 ± 0.05 V from that of the stack with no layer, for an unknown cause. So the zero of these shifts is unsure by about that much, and those from the blank were mostly more negative than the measured ones. This layer's mean shift is negative from the blank and positive from the stack with no layer, so the calculation doesn't show which way it moves a threshold.", "threshold_shift_of_all_cells_V": {"mean": -0.257, "standard_error": 0.077, "cells": 128, "mean_from_the_stack_with_no_layer": 0.007}, "r2SCAN": {"vacuum_step_hafnia_less_silica_eV": -2.548, "slab_gap_eV": 3.239, "highest_filled_state_shares": {"O": 0.94, "Si": 0.04, "Hf": 0.0, "Ga": 0.0, "Mg": 0.02}, "lowest_empty_state_shares": {"O": 0.39, "Si": 0.0, "Hf": 0.6, "Ga": 0.0, "Mg": 0.0}, "threshold_shift_V": 1.028, "largest_force_left_eV_per_angstrom": 0.103, "dopants": {"Ga": {"effective_coordination_number": 4.43, "oxygen_bond_angstrom": 1.878, "share_of_its_oxygens_on_Si": 0.22, "share_of_its_oxygens_on_Hf": 0.89}, "Mg": {"effective_coordination_number": 4.45, "oxygen_bond_angstrom": 2.004, "share_of_its_oxygens_on_Si": 0.86, "share_of_its_oxygens_on_Hf": 0.27}}, "Si_O_Si_bridges": 38, "oxygens_on_one_Si": 20, "O_O_bonds": 0}, "structure_from_the_learned_potentials": {"cell_angstrom": [10.5, 10.5, 28.0], "elements": "O Si O Si O O O Si O O Si Si O O Si Si O Si O Si O O O O O O Si O O Si Si O Si O O O O O O O O O Si O Si Si Si Si O O O O O O O O Si Si O O O O Si Si O O Si O O O O Si O O Hf O Hf O O O O O O O Hf Hf O Hf O O O O O O O O O O O Hf O Hf O O O Hf Hf O Hf O Hf O O O O Hf O O O O O Hf Hf Hf O Hf O Hf O O O O O Hf Hf O Hf Hf Hf O Hf O Hf O O O O Ga Mg O Mg Mg O O Mg Mg O O O Mg Ga", "tags": "10011010111001110001011000111001110010000001100101111000100010110011111012112111111111122212211122222221211122212221212122211111222121122221112211111111111111111", "positions_angstrom": [[9.272, 8.061, 14.273], [8.084, 5.656, 6.662], [2.458, 1.23, 7.858], [0.807, 1.82, 11.743], [4.016, 5.745, 9.901], [4.621, 7.228, 5.567], [2.76, 3.273, 9.877], [8.967, 0.831, 7.246], [2.046, 1.157, 12.608], [4.279, 0.518, 11.082], [3.64, 3.736, 13.657], [7.81, 8.662, 6.864], [7.625, 8.585, 8.497], [8.873, 2.573, 14.585], [3.709, 0.912, 12.536], [5.241, 9.814, 10.41], [8.011, 5.58, 8.29], [2.859, 3.557, 5.829], [8.404, 7.239, 6.335], [8.124, 5.741, 11.796], [5.014, 1.647, 7.305], [8.313, 10.484, 13.845], [3.079, 4.525, 12.24], [6.356, 9.006, 6.232], [0.539, 3.223, 8.027], [4.599, 8.04, 8.03], [6.621, 3.09, 10.982], [4.682, 8.337, 10.596], [4.589, 9.176, 16.467], [5.016, 5.669, 5.981], [3.93, 6.607, 8.457], [6.594, 9.73, 11.336], [1.284, 7.361, 9.408], [3.798, 10.268, 13.66], [9.648, 1.973, 6.298], [4.716, 5.544, 7.559], [0.921, 1.036, 10.341], [10.43, 6.488, 9.014], [6.643, 5.344, 5.897], [5.637, 10.237, 8.82], [2.336, 6.854, 8.214], [2.965, 3.714, 7.441], [6.07, 1.26, 8.452], [1.558, 6.844, 10.886], [5.224, 8.965, 17.872], [10.417, 3.417, 6.508], [4.815, 8.59, 6.501], [9.512, 1.104, 14.204], [9.85, 0.458, 8.541], [9.555, 9.714, 10.856], [8.259, 9.677, 16.191], [0.517, 3.398, 11.816], [4.351, 7.155, 14.385], [3.967, 4.629, 5.234], [7.546, 1.38, 7.805], [0.984, 8.976, 9.106], [8.117, 9.076, 14.729], [3.644, 0.997, 6.716], [3.87, 9.921, 6.286], [9.304, 4.615, 6.277], [5.233, 3.889, 11.218], [1.226, 3.705, 5.526], [8.746, 6.904, 9.03], [3.757, 4.353, 10.682], [8.76, 9.914, 6.459], [3.258, 1.998, 5.469], [0.072, 10.194, 9.751], [6.706, 8.301, 14.469], [6.213, 2.34, 9.624], [8.175, 6.886, 10.597], [9.934, 1.34, 12.587], [2.073, 2.758, 8.393], [0.28, 0.663, 15.007], [3.222, 9.044, 20.944], [9.958, 6.314, 14.826], [3.288, 4.804, 16.989], [1.47, 7.93, 21.23], [1.405, 7.534, 19.051], [10.371, 9.862, 17.924], [1.501, 2.081, 19.048], [1.317, 6.233, 14.049], [10.256, 7.238, 16.826], [5.022, 2.523, 19.065], [4.924, 4.481, 14.355], [3.327, 1.155, 18.639], [4.984, 3.838, 17.358], [6.711, 8.227, 17.736], [10.22, 0.017, 22.332], [8.469, 4.115, 22.758], [4.968, 4.114, 22.766], [0.01, 4.696, 16.017], [8.472, 1.309, 22.707], [1.472, 9.369, 22.756], [5.02, 5.177, 18.887], [6.825, 2.793, 17.021], [8.121, 5.3, 15.104], [10.219, 9.045, 20.943], [8.469, 9.367, 22.758], [4.97, 6.557, 22.709], [3.221, 5.264, 22.334], [10.217, 1.267, 20.748], [3.222, 0.014, 22.335], [1.467, 6.558, 22.701], [8.21, 0.074, 18.775], [1.466, 1.31, 22.705], [10.104, 1.232, 18.64], [10.206, 6.183, 18.564], [1.311, 4.944, 18.447], [6.72, 0.015, 22.335], [3.222, 3.795, 20.944], [8.468, 2.679, 21.232], [4.659, 7.8, 18.953], [6.716, 3.796, 20.945], [3.222, 1.268, 20.752], [4.97, 9.366, 22.762], [1.666, 3.604, 16.65], [6.715, 6.518, 20.753], [3.408, 2.333, 17.023], [6.718, 9.046, 20.942], [5.288, 10.465, 18.585], [10.22, 6.517, 20.748], [8.469, 7.93, 21.232], [6.718, 5.264, 22.336], [3.075, 6.177, 18.556], [2.411, 3.566, 14.722], [1.383, 8.719, 17.201], [2.7, 7.146, 16.871], [6.748, 6.342, 18.503], [1.473, 4.116, 22.758], [3.221, 6.518, 20.751], [4.973, 1.308, 22.711], [8.43, 5.177, 18.051], [8.471, 6.556, 22.702], [6.07, 6.107, 14.638], [8.675, 3.72, 16.356], [10.221, 3.793, 20.943], [4.97, 7.928, 21.233], [1.472, 2.679, 21.231], [10.221, 5.264, 22.331], [1.786, 8.785, 15.216], [6.821, 1.446, 18.66], [8.631, 7.586, 19.094], [4.969, 2.678, 21.235], [6.718, 1.27, 20.751], [7.814, 4.305, 11.073], [9.455, 5.477, 12.695], [8.504, 2.516, 19.157], [2.634, 7.141, 14.966], [9.067, 3.268, 12.534], [6.833, 6.265, 12.633], [1.165, 5.413, 12.133], [4.906, 9.053, 14.636], [4.245, 2.315, 13.129], [7.413, 2.092, 11.952], [8.176, 0.204, 11.765], [1.875, 10.428, 14.28], [2.539, 10.024, 18.081], [6.026, 5.621, 16.659], [10.237, 2.517, 17.093], [6.354, 7.777, 11.363], [8.589, 9.029, 17.846]]}, "structure_after_r2SCAN": {"cell_angstrom": [10.5, 10.5, 28.0], "elements": "O Si O Si O O O Si O O Si Si O O Si Si O Si O Si O O O O O O Si O O Si Si O Si O O O O O O O O O Si O Si Si Si Si O O O O O O O O Si Si O O O O Si Si O O Si O O O O Si O O Hf O Hf O O O O O O O Hf Hf O Hf O O O O O O O O O O O Hf O Hf O O O Hf Hf O Hf O Hf O O O O Hf O O O O O Hf Hf Hf O Hf O Hf O O O O O Hf Hf O Hf Hf Hf O Hf O Hf O O O O Ga Mg O Mg Mg O O Mg Mg O O O Mg Ga", "tags": "10011010111001110001011000111001110010000001100101111000100010110011111012112111111111122212211122222221211122212221212122211111222121122221112211111111111111111", "positions_angstrom": [[9.121, 7.958, 13.929], [8.084, 5.656, 6.662], [2.458, 1.23, 7.858], [0.822, 1.899, 11.552], [3.991, 5.747, 9.895], [4.621, 7.228, 5.567], [2.774, 3.259, 9.872], [8.967, 0.831, 7.246], [2.014, 1.222, 12.446], [4.259, 0.537, 10.948], [3.48, 3.611, 13.591], [7.81, 8.662, 6.864], [7.625, 8.585, 8.497], [8.886, 2.55, 14.381], [3.654, 0.898, 12.383], [5.274, 9.817, 10.388], [8.011, 5.58, 8.29], [2.859, 3.557, 5.829], [8.404, 7.239, 6.335], [8.083, 5.709, 11.615], [5.014, 1.647, 7.305], [8.325, 10.499, 13.548], [3.048, 4.483, 12.205], [6.356, 9.006, 6.232], [0.539, 3.223, 8.027], [4.599, 8.04, 8.03], [6.613, 3.145, 10.889], [4.775, 8.347, 10.728], [4.508, 8.936, 16.078], [5.016, 5.669, 5.981], [3.93, 6.607, 8.457], [6.648, 9.881, 11.252], [1.281, 7.369, 9.391], [3.649, 10.183, 13.419], [9.648, 1.973, 6.298], [4.716, 5.544, 7.559], [0.989, 1.082, 10.183], [10.43, 6.488, 9.014], [6.643, 5.344, 5.897], [5.637, 10.237, 8.82], [2.336, 6.854, 8.214], [2.965, 3.714, 7.441], [6.07, 1.26, 8.452], [1.583, 6.896, 10.874], [5.158, 8.83, 17.484], [10.417, 3.417, 6.508], [4.815, 8.59, 6.501], [9.507, 1.088, 13.974], [9.85, 0.458, 8.541], [9.667, 9.747, 10.881], [8.029, 9.554, 15.811], [0.503, 3.463, 11.58], [4.27, 6.986, 14.039], [3.967, 4.629, 5.234], [7.546, 1.38, 7.805], [0.984, 8.976, 9.106], [8.008, 9.059, 14.306], [3.644, 0.997, 6.716], [3.87, 9.921, 6.286], [9.304, 4.615, 6.277], [5.23, 3.906, 11.224], [1.226, 3.705, 5.526], [8.73, 6.942, 8.999], [3.763, 4.352, 10.66], [8.76, 9.914, 6.459], [3.258, 1.998, 5.469], [0.12, 10.209, 9.716], [6.595, 8.383, 13.806], [6.155, 2.374, 9.578], [8.197, 6.957, 10.573], [9.955, 1.42, 12.389], [2.073, 2.758, 8.393], [0.229, 0.522, 14.771], [3.142, 8.944, 20.536], [9.835, 6.259, 14.595], [3.162, 4.687, 16.729], [1.39, 7.829, 20.821], [1.309, 7.465, 18.652], [10.292, 9.777, 17.523], [1.446, 2.046, 18.565], [1.18, 6.057, 13.858], [10.045, 7.305, 16.487], [4.954, 2.415, 18.67], [4.76, 4.278, 14.426], [3.287, 1.054, 18.225], [4.892, 3.759, 16.931], [6.643, 8.113, 17.402], [10.141, -0.084, 21.924], [8.389, 4.014, 22.35], [4.888, 4.013, 22.357], [-0.115, 4.793, 16.074], [8.392, 1.208, 22.299], [1.393, 9.268, 22.348], [4.948, 5.067, 18.525], [6.736, 2.699, 16.646], [8.05, 5.188, 14.867], [10.14, 8.944, 20.534], [8.389, 9.266, 22.35], [4.89, 6.456, 22.3], [3.142, 5.164, 21.926], [10.137, 1.166, 20.339], [3.142, -0.087, 21.926], [1.387, 6.458, 22.293], [8.137, -0.032, 18.344], [1.386, 1.209, 22.296], [10.005, 1.113, 18.248], [10.136, 6.063, 18.121], [1.27, 4.846, 18.281], [6.641, -0.086, 21.926], [3.143, 3.694, 20.535], [8.389, 2.578, 20.824], [4.576, 7.712, 18.591], [6.636, 3.695, 20.536], [3.142, 1.167, 20.344], [4.891, 9.265, 22.353], [1.539, 3.467, 16.543], [6.635, 6.418, 20.344], [3.362, 2.229, 16.639], [6.638, 8.945, 20.534], [5.207, 10.356, 18.136], [10.14, 6.416, 20.34], [8.389, 7.829, 20.824], [6.639, 5.163, 21.928], [2.999, 6.071, 18.218], [2.19, 3.456, 14.557], [1.307, 8.639, 16.813], [2.55, 7.0, 16.516], [6.662, 6.244, 18.178], [1.393, 4.016, 22.35], [3.142, 6.417, 20.342], [4.894, 1.208, 22.302], [8.307, 5.067, 17.806], [8.392, 6.455, 22.294], [5.928, 5.904, 14.364], [8.569, 3.646, 16.148], [10.141, 3.692, 20.535], [4.89, 7.827, 20.825], [1.392, 2.578, 20.822], [10.141, 5.164, 21.923], [1.687, 8.626, 14.828], [6.733, 1.328, 18.245], [8.577, 7.491, 18.72], [4.889, 2.577, 20.826], [6.639, 1.169, 20.342], [7.798, 4.333, 10.804], [9.392, 5.402, 12.528], [8.416, 2.411, 18.741], [2.546, 6.985, 14.64], [9.084, 3.31, 12.374], [6.774, 6.095, 12.485], [1.11, 5.382, 11.955], [4.773, 8.924, 14.245], [4.202, 2.247, 13.073], [7.429, 2.19, 11.875], [8.226, 0.343, 11.536], [1.709, 10.246, 13.863], [2.472, 9.946, 17.653], [5.958, 5.575, 16.351], [10.142, 2.414, 16.738], [6.434, 7.966, 11.69], [8.546, 8.89, 17.416]]}, "run_times": ["melt and quench of 2 cells with the learned potential PET-MAD, 64 runs (161 atoms): 2,047 to 5,762 s each on 4 vCPUs (AMD EPYC, Intel Xeon).", "r²SCAN relaxation, 128 runs (161 atoms): 95 to 1,109 s each on 16 vCPUs (AMD EPYC, Intel Xeon).", "HSE06 single point, 4 runs (161 atoms): 437 to 727 s each on 16 vCPUs (AMD EPYC, Intel Xeon)."]}